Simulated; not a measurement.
{"formula": "Pb7SeBr12", "space_group": "R-3", "property": "electric field gradients and quadrupole couplings", "method": {"name": "r²SCAN+rVV10", "program": "dft", "known_error": "In our tests on 74 crystals, 83 quadrupole couplings of various elements lay typically 10% from the measured ones, and within 25% four times in five, though small ones can be far off."}, "notes": ["The gradients are for atoms at rest. Vzz is the tensor's principal value of largest size. A coupling is the size of eQVzz/h, for the isotope's tabulated quadrupole moment Q (Stone, IAEA, INDC(NDS)-0833, 2021). A site's number counts its element's sites in the structure's order.", "Spin–orbit coupling is left out, which can move the gradients at and beside Pb. In our tests it moved some heavy elements' by next to nothing, and Bi's in Bi₂Se₃ by over half.", "We haven't compared a gradient at Pb1 and Pb2 with measurement, so the known error doesn't cover it.", "The remaining notes are on the crystal's structure and ground state.", "Without spin–orbit coupling, the gap in r²SCAN+rVV10 of a halide of Tl or Pb is typically about 10% too narrow.", "With spin–orbit coupling a gap in r²SCAN+rVV10 is usually too narrow, so it needn't be nearer the real one than the gap without."], "values": {"sites": {"Pb1": {"Vzz_1e21_V_per_m2": -2.99, "asymmetry": 0.0}, "Pb2": {"Vzz_1e21_V_per_m2": -4.61, "asymmetry": 0.5}, "Se": {"Vzz_1e21_V_per_m2": 1.23, "asymmetry": 0.0}, "Br1": {"Vzz_1e21_V_per_m2": -19.2, "asymmetry": 0.77, "Vzz_axis": "at 89° to its shortest bond (to Pb)", "isotope": "79Br", "quadrupole_coupling_size_MHz": 143, "highest_NQR_line_MHz": 78.2}, "Br2": {"Vzz_1e21_V_per_m2": 1.56, "asymmetry": 0.55, "Vzz_axis": "at 20° to its shortest bond (to Pb)", "isotope": "79Br", "quadrupole_coupling_size_MHz": 11.6, "highest_NQR_line_MHz": 6.1}}}, "structure": {"cell": {"a": 15.43, "c": 10.648}, "sites": [["Pb", "3a", 0, 0, 0], ["Pb", "18f", 0.0489, 0.1813, 0.3311], ["Se", "3b", 0, 0, 0.5], ["Br", "18f", 0.0294, 0.5921, 0.1602], ["Br", "18f", 0.0463, 0.1776, 0.8328]], "relaxed_in": "r²SCAN+rVV10", "starting_structure": "a calculated one from the Alexandria database"}, "ground_state": {"method": "r²SCAN+rVV10", "program": "dft", "energy_above_hull_meV_per_atom": 58, "magnetic_order": "none"}, "notes_on_the_results": {"notes": ["By Löwdin's projections, Br1's p orbital along the axis of Vzz holds 1.94 electrons, and the two across it 1.73 each on average; Br2's p orbital along the axis of Vzz holds 1.79 electrons, and the two across it 1.79 each on average. These counts move charge from anions to cations, so they compare only between sites with like neighbours, and to about 0.03 electron. In our tests such counts followed large changes of a gradient, but not always those of about 10%."]}, "run_times": {"this_property": ["r²SCAN+rVV10 single point with electric field gradients (20 atoms, 4×4×4 k-mesh): 19 s on 16 vCPUs (Intel Xeon).", "r²SCAN+rVV10 single point (20 atoms, 4×4×4 k-mesh): 11 s on 16 vCPUs (AMD EPYC).", "Together these used 8.0 vCPU-minutes."]}}